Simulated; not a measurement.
{"material": "amorphous Si₅₃Al₄₇ oxide", "nominal_atomic_percent": {"Al": 17.0, "O": 63.83, "Si": 19.17}, "how_its_cells_were_made": "The learned potential PET-MAD-S 1.6 cooled 6 melts of about 100 atoms (starting temperature 3700 to 4500 K) at 81 to 99 K/ps, with its pressure corrected to DFT's, to 45% of their starting temperature, and then to 300 K in a few ps. VASP, in r²SCAN+rVV10 without spin, then relaxed each glass's atoms and volume at 0 K. Springs kept the hot anions from pairing. So fast a quench leaves more disorder than a real glass has, and the composition may really crystallise or unmix.", "cell": "Number 3 of 6. One cell's values scatter about the glass's.", "atoms_in_the_cell": {"Al": 16, "O": 62, "Si": 19}, "structure": {"method": "A learned potential's quench, last relaxed in r²SCAN+rVV10 by our DFT code.", "cubic_cell_side_angstrom": 10.892, "positions_angstrom": {"Al": [[1.77, 3.77, 5.61], [2.5, 10.58, 1.79], [3.72, 2.74, 1.14], [6.21, 3.8, 10.87], [1.03, 3.48, 2.82], [4.72, 8.3, 2.19], [3.88, 6.86, 7.88], [8.24, 7.17, 3.65], [3.16, 8.95, 6.48], [7.93, 9.59, 4.7], [1.6, 0.45, 4.79], [5.7, 7.87, 5.26], [4.21, 5.69, 1.16], [7.36, 6.01, 0.97], [8.85, 3.44, 10.23], [3.64, 2.33, 4.16]], "O": [[9.84, 3.96, 8.94], [1.23, 7.12, 2.94], [7.95, 9.94, 0.32], [3.03, 1.13, 1.08], [3.1, 4.5, 0.55], [0.06, 6.17, 8.02], [8.08, 2.06, 7.17], [4.09, 9.92, 2.57], [3.43, 7.23, 1.56], [3.33, 9.0, 4.77], [5.59, 3.04, 1.55], [5.56, 8.33, 0.71], [2.8, 3.01, 2.75], [5.28, 1.81, 3.75], [6.16, 3.89, 6.85], [3.64, 9.54, 10.11], [3.68, 3.67, 5.44], [2.27, 7.65, 7.43], [0.66, 4.29, 1.32], [7.91, 4.45, 0.44], [5.55, 1.73, 8.03], [5.32, 7.4, 3.56], [9.51, 0.4, 2.26], [1.4, 10.28, 6.16], [7.89, 10.55, 6.13], [10.43, 2.64, 2.96], [8.38, 7.34, 0.67], [1.07, 4.76, 4.21], [1.35, 6.59, 0.29], [4.38, 7.14, 9.49], [4.71, 2.93, 10.3], [5.81, 9.74, 4.67], [9.75, 6.37, 3.77], [3.39, 0.57, 4.56], [7.51, 7.84, 5.14], [3.35, 1.09, 9.3], [1.08, 10.67, 3.18], [9.32, 2.23, 0.46], [5.74, 5.52, 0.33], [9.72, 9.72, 4.34], [8.05, 0.03, 8.79], [5.45, 5.82, 5.28], [7.19, 3.26, 9.34], [1.34, 10.35, 8.8], [7.16, 6.07, 2.76], [7.8, 2.2, 2.69], [7.83, 8.77, 2.82], [1.63, 2.2, 4.87], [4.68, 7.89, 6.69], [4.48, 5.17, 2.77], [1.39, 4.53, 9.56], [3.94, 5.23, 7.39], [0.95, 3.94, 7.06], [10.13, 8.98, 1.76], [5.93, 0.58, 10.34], [3.67, 10.16, 7.55], [6.2, 9.12, 9.29], [10.15, 0.41, 7.35], [10.72, 8.68, 7.42], [1.79, 9.14, 1.18], [0.72, 6.96, 5.54], [6.44, 4.08, 3.92]], "Si": [[0.3, 4.59, 8.37], [4.88, 1.52, 9.5], [4.84, 4.6, 6.24], [4.31, 10.15, 4.2], [6.78, 2.75, 7.81], [4.93, 8.52, 10.11], [7.06, 10.35, 9.92], [8.55, 8.81, 1.31], [0.42, 6.32, 4.09], [0.66, 7.33, 7.11], [6.34, 2.76, 3.01], [2.96, 10.46, 8.95], [9.29, 1.98, 2.05], [1.8, 7.59, 1.49], [0.41, 10.2, 7.47], [8.52, 0.49, 7.31], [1.54, 4.97, 0.2], [5.75, 5.58, 3.62], [10.37, 10.13, 2.93]]}}, "density": {"method": "The volume that VASP's r²SCAN+rVV10 gave after the learned potential's quench.", "known_error": "It was 4% from the measured density (root mean square) in 45 oxide glasses and dense films.", "g_per_cm3": 2.51}, "thermal_conductivity": {"method": "Calculated by the harmonic theory of Allen and Feldman, in r²SCAN+rVV10 without spin, by our plane-wave PAW DFT code. That relaxed the cell's atoms again at its volume, to 0.003 eV/Å, and found its force constants by perturbation theory, at 500 eV and Γ. They were interpolated to 4×4×4 wavevectors, with the long-ranged forces of the Born charges. A mode's diffusivity sums its couplings to the others by the heat flux, and we gave that sum's delta function a Gaussian's standard deviation of 1.6 meV, which is four spacings of the lower half of the modes. The modes have Bose–Einstein statistics, and the structure is frozen at every temperature. Anharmonicity, the long free paths of sound waves, any electrons' heat and a film's interfaces are left out.", "known_error": "It usually reads low, and it failed its check on films. For about 55 bulk oxide glasses at room temperature, it gave a median 0.8 of the measured value, and 0.65 to 1.1 for eight in ten. About a quarter of those were measured as diffusivities, which we multiplied by our own heat capacities. For 19 oxide and nitride films the median was 0.8 too, but that range was 0.5 to 1.6, and it predicted the changes between one laboratory's films no better than assuming none. In–Zn and In–Ga–Zn oxides read 0.45 to 0.75, and no oxide of Hf or Zr could be checked. Other temperatures are nearly unchecked, and the cold values can be much lower still, as Si₃N₄'s was at 100 K.", "at_300_k_w_per_m_k": 0.957, "along_x_y_and_z_at_300_k_w_per_m_k": [0.975, 0.933, 0.963], "by_temperature_w_per_m_k": {"100 K": 0.424, "150 K": 0.622, "200 K": 0.768, "250 K": 0.876, "300 K": 0.957, "400 K": 1.07, "500 K": 1.13, "600 K": 1.18}}, "dielectric_response": {"method": "Perturbation theory in r²SCAN+rVV10 by our DFT code, on a shifted 2×2×2 mesh, with the ions' part from the harmonic modes at Γ. One soft mode can dominate that part in a cell.", "known_error": "These weren't themselves checked against measurements. In 356 oxide cells both constants were a median 2% above those of a method in VASP, whose static constant erred by about 25% against measured oxides. That one was 1.6 to 1.8 times too high for five of nine films with much La or Zr, and only 0.4 to 0.6 of the four highest measured constants, those of Nb₂O₅, SrTa₂O₆, LaLuO₃ and a bismuth borate.", "electronic_dielectric_constant": 2.36, "static_dielectric_constant": 5.42, "mean_born_charges_e": {"Al": 2.68, "O": -1.67, "Si": 3.2}}, "run_times": ["r²SCAN+rVV10 relaxation, perturbation theory with a field and Allen–Feldman sums in our DFT code (97 atoms): 413 s on 16 vCPUs (AMD EPYC)."]}